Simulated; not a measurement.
{"formula": "Mn3O(PO4)3", "space_group": "P2_1/m", "property": "magnetic ground state among collinear orders", "method": {"name": "r²SCAN+U (U = 1.7 eV on Mn)", "program": "dft", "known_error": "On oxides and halides with a U in our tests, it told rightly whether a magnet has a net moment or is an antiferromagnet in 158 of 184, missed measured ordered moments by 0.3 μB on average, and gave an order to 10 of 11 that really have none. Its competing phases and elements may have used any of our builds. Put on one zero, their energies agreed within 0.13 meV per atom in nine of ten, but about one magnetic run in fifty ended in another state."}, "notes": ["The moments are spins alone, and a site's is that within a sphere whose radius is about 0.4 of its atom's shortest bond.", "A label such as Mn1 counts that element's sites, in the structure's order.", "The polarisation is averaged over about 0.1 eV."], "caution": "Some of these results are doubtful; see the notes after them.", "values": {"magnetic_order": "ferromagnetic", "kind_of_order_is_decided_in_this_method": false, "net_moment_μB_per_formula_unit": 10.0, "magnetisation_T": 0.52, "site_moments_μB": {"Mn1": 2.75, "Mn2": 3.24, "Mn3": 2.61, "O1": -0.05, "O3": -0.04, "O6": -0.07, "O7": 0.04}, "spin_polarisation_at_fermi_level_percent": 100, "whole_band_gap_of_the_insulating_spin_eV": 2.0, "list_of_orders": [{"order": "parallel spins", "energy_meV_per_magnetic_atom": 0}, {"order": "spins opposed in none of the Mn1–Mn1 pairs at 3.05 Å, none of the Mn1–Mn3 pairs at 3.43 Å, none of the Mn2–Mn3 pairs at 3.53 Å, all of the Mn2–Mn2 pairs at 4.58 Å and all of the Mn2–Mn3 pairs at 5.02 Å", "energy_meV_per_magnetic_atom": 0.7}, {"order": "spins opposed in none of the Mn1–Mn1 pairs at 3.05 Å, none of the Mn1–Mn3 pairs at 3.43 Å, none of the Mn2–Mn3 pairs at 3.53 Å, all of the Mn2–Mn2 pairs at 4.58 Å and none of the Mn2–Mn3 pairs at 5.02 Å", "energy_meV_per_magnetic_atom": 3.1}, {"order": "spins opposed in all of the Mn1–Mn1 pairs at 3.05 Å, half of the Mn1–Mn3 pairs at 3.43 Å, none of the Mn2–Mn3 pairs at 3.53 Å, none of the Mn2–Mn2 pairs at 4.58 Å and all of the Mn2–Mn3 pairs at 5.02 Å", "energy_meV_per_magnetic_atom": 14.3}]}, "structure": {"cell": {"a": 7.281, "b": 6.099, "c": 10.342, "beta": 100.28}, "sites": [["Mn", "2a", 0, 0, 0], ["Mn", "2e", 0.237, 0.25, 0.5493], ["Mn", "2e", 0.6261, 0.25, 0.8073], ["P", "2e", 0.2713, 0.25, 0.2273], ["P", "2e", 0.3041, 0.25, 0.8841], ["P", "2e", 0.7835, 0.25, 0.5299], ["O", "2e", 0.0827, 0.25, 0.1165], ["O", "2e", 0.2103, 0.25, 0.3581], ["O", "2e", 0.3513, 0.25, 0.7427], ["O", "2e", 0.5075, 0.25, 0.9579], ["O", "2e", 0.6518, 0.25, 0.6322], ["O", "2e", 0.8746, 0.25, 0.9026], ["O", "2e", 0.9851, 0.25, 0.5987], ["O", "4f", 0.1967, 0.0432, 0.9094], ["O", "4f", 0.2693, 0.5515, 0.5605], ["O", "4f", 0.3797, 0.053, 0.1935]], "relaxed_in": "r²SCAN+U (U = 1.7 eV on Mn)", "starting_structure": "a calculated one from the Materials Project"}, "ground_state": {"method": "r²SCAN+U", "program": "dft", "energy_above_hull_meV_per_atom": 61}, "notes_on_the_results": {"notes": ["By their coarse meshes of k-points, the list's energies can be several meV off.", "In r²SCAN the crystal comes out antiferromagnetic instead.", "The magnetic order is undecided, since the lowest states are too close to rank with confidence. The values are for one of them.", "This is the lowest state found from 43 collinear starts. The list's distances and energies, per Mn, are from rougher runs with fewer k-points, on the structure relaxed from parallel spins. The list leaves out further states, from +3.7 up.", "The electrons with a U may settle in several states, and this is the lowest that a search found in this cell.", "It is a half-metal, with its gap in the minority spin.", "The crystal comes out as a metal with its U, which suits insulators: a U favours moments, and an order of charges or orbitals that would open a gap can be missed."]}}